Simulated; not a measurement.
{"film": "amorphous InGaZnO₄ of low density (5.53 g/cm³)", "defect": "one added H", "method": "Plane-wave PAW DFT in VASP 6.6.1, with the potentials In_d, Ga_d_GW, Zn, O and H, at 450 eV, in a periodic amorphous cell of about 72 metal atoms, made self-consistent at the one k-point (¼, ¼, ¼). Each run begins with a rough one in PBEsol, which in a charged cell gives a BRMIX warning, as it starts from neutral atoms. Every run is a single point at a structure that r²SCAN relaxed in our DFT code, in a cell that a learned potential had quenched. A defect's structure is a minimum from a search about one site. It needn't be the lowest there, nor its charge the stable one. The cell has one defect for about 100 O, and a uniform background cancels any charge. Its O are matched to the perfect film's by the least movement, which also names any vacant site, and a distance from the defect is from the nearest of that site and its H. r²SCAN and LAK are meta-GGAs, and HSE06 is a screened hybrid. A shift is a core electron's binding energy, as XPS sees it, less its element's mean in the perfect cell. An initial-state shift has no hole, and is that of the depth of r²SCAN's 1s level, for the metals too. A shift with the hole comes from the cost in total energy of taking an electron from one atom's O 1s, In 3d, Ga 2p or Zn 2p shell and out of the cell, while the valence electrons relax, without spin, and the atoms and the other core electrons are held. That cost less the 1s level's depth is set against its mean over eight O, or two atoms of that metal, drawn at random from the perfect cell, and the difference is added to the initial-state shift. A defect's cell is aligned with the perfect one on the levels of the half of the atoms that lie furthest from the defect. The atoms described are any hydroxyl's O, the nearest metal to any H on metal and, where electrons are trapped, the nearby metal or pair of metals whose spheres gain most s electrons in r²SCAN. Beside an H, those must also match the metals that hold the electrons in our DFT code. If that leaves no O or no metal, the most changed one is added, which is that within 4 Å whose 1s level the defect moves most, up or down. In, Ga and Zn count as bonded to O within 2.65, 2.35 and 2.5 Å, and to H within 2.45, 2.2 and 2.25, and H to O within 1.3.", "film's_making": "The film is modelled by 8 cubic, periodic and stoichiometric cells of 168 atoms, with no surface and no hydrogen of their own. A learned potential cooled each from a melt, at 10 K/ps from 1,900 to 700 K, in a swollen box that it then released, which left it less dense, with wider voids. r²SCAN relaxed the cells to zero pressure, though a cube keeps a shear stress of about 1 GPa, and aged them: it put a vacancy (neutral, and +2) or a proton at each O, or a hydride beside each metal atom, relaxed, undid that and relaxed again, and kept any form that was over 0.04 eV lower with no O–O or metal–metal bond. A wider search can still find lower ones. A sputtered or ALD film isn't made so, and its structure may differ.", "known_errors": "An initial-state shift can have the wrong sign beside a defect: in our first 450 or so defects, r²SCAN's hole added 0.4 to 1.0 eV at a hydroxyl, and took 0.3 to 1.0 eV from a metal with trapped electrons, 0.2 ± 0.1 from a hydride's metal and 0.1 ± 0.2 from an O beside a vacancy. Beside a charged defect that was alone, with no free carriers, the shifts would be roughly 0.2 eV higher for each positive charge and lower for each negative one, which can be 100% of them, and that isn't added. The few drawn atoms leave the zero of the shifts with a hole unsure by about 0.04 eV, or 8% of a shift of 0.5 eV. In five defects' cells, a cutoff of 600 eV or four k-points moved r²SCAN's shifts by at most 0.01 eV, or 2% of their mean size. Between gases, such shifts were within about 5% of those of PySCF with all electrons, though each metal had only two or three gases. No larger cell was tried, and no second code has repeated a film.", "lab_check": "Against hydroxyls' measured O 1s shifts in eight crystalline hydroxides and oxyhydroxides, r²SCAN's were 14% (0.16 eV) off on average, mostly too small, which passes our bar of 25%. LAK's and HSE06's were 12% off. In amorphous InGaZnO₄, ZnGa₂O₄ and ZnAl₂O₄, seven separations of O 1s from a metal's line, less the same in that metal's own oxide, were 92% (0.23 eV) off in r²SCAN, which misses that bar, though the sources themselves scatter by 0.1 to 0.3 eV. The shifts of metal–metal bonds in GaSe and InSe had the right sign and were 33% too small, but are too few for a test. No shift at a vacancy or a hydride was checked.", "series": "XPS shifts: added H atoms in amorphous InGaZnO₄ of low density (5.53 g/cm³)", "cell": {"name": "cell 8, site 85, from a later search", "atoms_with_no_defect": "In24 Ga24 Zn24 O96", "side_Å": 13.19, "film's_density_g/cm³": 5.53}, "charge": "+1", "hydrogen_is": "a hydroxyl", "atoms_within_4_Å_of_the_defect_or_described_below,_by_their_numbers_in_this_cell,_xyz_in_Å": "H 168: 0.00 0.00 0.00; O 154: 0.23 0.98 0.00; O 95: -0.02 -1.63 -0.19; Ga 26: 1.93 0.74 0.93; Zn 63: -0.59 1.42 -1.75; Zn 59: 1.88 -1.94 -0.50; Ga 30: -0.75 -2.36 1.35; O 107: 2.84 -0.15 -0.39; O 163: 1.77 -0.57 2.21; In 4: -1.32 -1.81 -1.94; O 116: -0.77 -0.11 -2.97; O 72: -2.02 -1.31 2.13; Zn 69: -1.76 0.48 2.75; O 117: -0.23 1.55 3.18; O 81: -2.96 -1.86 -0.63; O 85: -3.06 1.22 1.50; Zn 57: 0.40 3.02 2.02; O 98: 2.20 2.36 1.75; O 153: -2.57 2.17 -1.55; O 131: -1.13 3.61 0.90; Zn 64: 1.16 0.28 3.77; In 15: -3.79 -0.69 1.00", "atoms": [{"line": "O 1s of atom 154", "is": "a hydroxyl's O", "neighbours_(and_how_many_O_each_metal_has)": "Ga at 1.95 Å (4 O), Zn at 1.98 Å (4 O); H at 1.002 Å", "from_the_defect_Å": 1.0, "in_the_perfect_film": "Ga at 1.84 Å (4 O), Zn at 1.89 Å (4 O), Zn at 1.95 Å (4 O)", "moved_from_there_Å": 0.44, "initial-state_shift_in_r²SCAN_eV": 0.67, "of_which_the_change_from_the_perfect_film_eV": 0.69, "shift_with_the_hole_eV": {"r²SCAN": 1.26, "LAK": 1.4, "HSE06": 1.27}}, {"line": "Zn 2p of atom 57", "is": "the most changed metal within 4 Å", "neighbours": "O at 1.94, 1.97, 1.99 and 2.10 Å; nearest metal Zn at 2.93 Å", "from_the_defect_Å": 3.66, "in_the_perfect_film": "O at 1.95, 1.96, 1.98 and 1.99 Å; nearest metal Zn at 3.07 Å", "moved_from_there_Å": 1.99, "initial-state_shift_in_r²SCAN_eV": 0.47, "of_which_the_change_from_the_perfect_film_eV": 0.79, "shift_with_the_hole_eV": {"r²SCAN": 0.53, "LAK": 0.55, "HSE06": 0.59}}], "other_atoms_within_4_Å": {"columns": "the atom (and its neighbours), its distance from the defect in Å, its initial-state shift in r²SCAN, and the change in that from the perfect film, in eV", "rows": ["O 95 (InGaZn) 1.64 0.37 0.46", "Ga 26 (4 O) 2.26 0.15 0.33", "Zn 63 (4 O) 2.33 0.39 0.01", "Zn 59 (4 O) 2.74 0.08 0.15", "Ga 30 (4 O) 2.82 0.07 0.25", "O 107 (Ga2Zn) 2.87 0.33 0.01", "O 163 (GaZn2, was GaZn3) 2.89 -0.08 -0.04", "In 4 (5 O) 2.97 0.12 0.17", "O 116 (InGaZn) 3.07 0.34 -0.07", "O 72 (InGaZn) 3.21 -0.03 0.24", "Zn 69 (4 O, was 5 O) 3.29 0.22 0.21", "O 117 (InZn3) 3.54 0.52 0.40", "O 81 (In4) 3.55 -0.03 0.06", "O 85 (In2Zn) 3.62 -0.03 0.49", "O 98 (GaZn2) 3.67 0.30 0.73", "O 153 (In2Zn2, was In2Zn) 3.70 0.65 1.06", "O 131 (InGaZn2) 3.89 0.58 0.50", "Zn 64 (4 O) 3.95 -0.20 -0.38", "In 15 (6 O) 3.98 -0.11 0.09"]}, "initial-state_shifts_in_r²SCAN_of_the_cell's_95_O_other_than_a_hydroxyl's": {"mean_change_from_the_perfect_film_of_the_11_within_4_Å_eV": 0.35, "greatest_eV": {"here": 1.11, "at_the_same_sites_in_the_perfect_film": 1.15}, "number_over_+0.8_eV": {"here": 1, "at_the_same_sites_in_the_perfect_film": 2}}, "rough_addition_to_the_shifts_beside_the_defect_if_it_were_alone,_with_no_background_or_free_carriers,_as_a_point_charge_in_the_film's_calculated_static_permittivity_eV": 0.23, "mean_seconds_for_one_hole_on_16_vCPUs,_with_the_last_two_starting_from_r²SCAN's_orbitals": {"the start in PBEsol": 276, "r²SCAN": 386, "LAK": 426, "HSE06": 2236}, "run_times": ["r²SCAN ground state, with core levels and field gradients, in VASP, 2 runs (168 to 169 atoms): 559 to 925 s each on 16 vCPUs (AMD EPYC).", "single points with a core hole in r²SCAN, then LAK, then HSE06, in VASP, 2 runs (169 atoms): 3,299 to 3,351 s each on 16 vCPUs (AMD EPYC, Intel Xeon).", "LAK ground state, with core levels and field gradients, in VASP (169 atoms): 836 s on 16 vCPUs (AMD EPYC).", "HSE06 ground state, with core levels and field gradients, in VASP (169 atoms): 3,958 s on 16 vCPUs (AMD EPYC)."]}